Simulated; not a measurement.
{"step": "SiH(CH3)3* → SiH(CH3)2* + CH3*", "covered_by": "O*, 12 in the cell, or 10.7 a nm²", "face": "Mo(110)", "about": "Part of a network of reactions for the thermal atomic layer deposition of Mo on itself. The slab was cut from the crystal at rev-vdW-DF2's lattice (a = 3.149 Å), and is 6.7 Å thick, with its lowest 50% of atoms held. In rev-vdW-DF2's tests of this slab with Cl, CO and an adatom, a finer k-mesh than the energies' moved an energy of adsorption by up to 0.03 eV (1.5%), a wider cell (where the site was the same) by 0.02 eV (0.8%), and more held layers by 0.02 eV (0.9%), where the percentages are of those energies' mean size. ", "method": "Plane-wave PAW DFT in our DFT code. rev-vdW-DF2 made the structures and vibrations, from starts that learned potentials proposed, and r²SCAN+rVV10, optB88-vdW and RPBE are single points on those structures. optB88-vdW is close kin to rev-vdW-DF2, so their agreement shows little. RPBE has no dispersion, so it binds large fragments too weakly, to the slab and to each other. A star marks what is adsorbed. Energies are electronic, with no zero-point energy unless they say so. PET-MAD ran with D3 dispersion. The slab is Mo64, with its lowest 32 atoms held, in a cell of 1.12 nm² by 25 Å, with a dipole correction. Its k-mesh is 2×2 shifted for structures and 3×3 for energies, which are extrapolated from a Gaussian smearing of 0.2 eV. Each energy had a search for lower electronic states. rev-vdW-DF2's also tested for a magnet, and the other methods have spin only where it found one. In a bond or a structure the slab's atoms are marked (s) and the layer's (l), and z is from the slab's highest atom under the layer alone. Atoms count as bonded within 1.22 times the sum of their covalent radii plus 0.1 Å, and hollows of different stacking aren't told apart. Wavenumbers are with the slab held still, so by the reduced mass the stretch of a bond to one of its atoms is too low, by up to about half where that atom is much the lighter. The layer is held still too, so the stretch of a heavy atom's bond to one of its light atoms can be several times too low. The layer's copies are spectators, and whatever the equation names is added to them. Every structure has that same count, which stay whole on the slab but are arranged anew, and its energy is taken against the layer alone, as its own search arranged it, which needn't be the lowest way. What is added can squeeze the spectators into the rest of a small cell, which can cost more than on a wide face at this coverage. Only a metal atom that is added, bare or in a complex, may bond to spectators, and not if one of its ligands is their like. Any other bond to one counts as another species, and so as another step. Whether such a layer would form, or last at a process's temperature, isn't tested here. Each reactant and product is at its lowest found, in a cell of its own with the whole layer. But SiH(CH3)3* was sought by landing the free molecule, so a lower form may lie behind a barrier. A path may pass through such a form, and the values still count from the given one.", "the_layer_alone_in_rev-vdW-DF2": {"copies_by_their_bonds": {"O to 3 Mo": 11, "O to 4 Mo": 1}}, "search": "The learned potential PET-MAD began 18 scans and 40 guesses with the bonds half made, tried tops in 112 further arrangements of the spectators, and refined the lowest. DFT tried 2 of its lowest paths, and a lower one may exist. Moves between sites, of the spectators too, are taken to be faster than the step.", "known_errors": ["Against 15 barriers of small molecules on Ru, Rh, Ir and NiAl, derived from measurements (three are those of functionals that match molecular beams, one of them RPBE), the mean absolute error was 0.41 eV (46% of the mean size) in rev-vdW-DF2, 0.50 (55%) in r²SCAN+rVV10, 0.35 (39%) in optB88-vdW and 0.16 (18%) in RPBE. On average rev-vdW-DF2 put the 7 from the gas 0.56 eV (77%) too low, the 5 splittings on the surface 0.29 eV (31%) too low and the 3 recombinations 0.28 eV (22%) too high. In rev-vdW-DF2, 29 differences between them of over 0.2 eV (0.87 on average) were 58% off, and 86% had the right sign. So rev-vdW-DF2 missed our pass mark (0.2 eV and 25%, with differences under 50% off and 85% right in sign). RPBE met it. Trends between faces are barely tested. No measured case had a halogen, a precursor or a large ligand, or was on Mo or a silicide.", "That check is of clean faces. Among spectators only two values were checked, water's binding among O on Ru and CO's barrier to burning among O on Rh (with 0.44 of a layer, against the measured 0.5), and the mean absolute error was 0.18 eV (20% of the mean size) in rev-vdW-DF2, 0.33 (37%) in r²SCAN+rVV10, 0.18 (21%) in optB88-vdW and 0.27 (30%) in RPBE. These are too few for a pass.", "A lower arrangement may exist. A fragment that is no step's reactant has seldom had such a start.", "Of 161 random states and tops on covered faces, a search twice as long from another seed found one lower by over 0.1 eV for 29 (18%), by 1.12 eV at most, and only a higher one for 25. It found one for 1 of the 2 that had none.", "In 14 random cases with no spin in the narrower cells, VASP's r²SCAN+rVV10 gave the saddles' heights over their two ends within 0.008 eV of this program's on average (1.0% of their mean size), and 0.04 eV at worst."], "outcome": "The top is a saddle that was converged on DFT's forces, with a negative curvature along its mode. DFT relaxations from its two sides gave the structures before and after it. Those could stop at 0.05 eV/Å, so either may be a shelf and no true minimum.", "top_above_the_reactants_eV": {"covered": {"rev-vdW-DF2": 1.79, "r²SCAN+rVV10": 1.79, "optB88-vdW": 1.95, "RPBE": 2.33, "range": "0.54 eV, 27% of their mean size (0.16 eV without RPBE)"}}, "top_above_the_free_molecule_eV": {"covered": {"r²SCAN+rVV10": 0.48, "optB88-vdW": 0.65, "RPBE": 2.21, "signs": "agree"}, "clean": {"rev-vdW-DF2": 0.25, "r²SCAN+rVV10": 0.07, "optB88-vdW": 0.39, "RPBE": 1.62}}, "rise_of_the_top_from_the_clean_face_eV": {"r²SCAN+rVV10": 0.41, "optB88-vdW": 0.26, "RPBE": 0.59, "signs": "agree"}, "rates": {"about": "By transition-state theory, at kT/h over the highest in free energy of the top and the two sides, with no tunnelling, diffusion or count of equivalent paths. Where two fragments meet, a constant is per site, and is to be multiplied by both coverages. The adsorbate's atoms vibrate harmonically on a rigid slab, with imaginary modes and those under 50 cm⁻¹ raised to that, which understates the entropy of what is loosely bound. They leave out the layer's own vibrations and the entropy of its arrangements. The products apart have no energy here, so no rise to them is counted.", "°C": [200, 300, 400], "forward": {"rev-vdW-DF2_zero_point_change_to_the_top_eV": -0.07, "rev-vdW-DF2_prefactor_over_the_top_at_300_°C_per_s": "3.2e+11", "log10_rate_constant_per_s": {"rev-vdW-DF2": [-6.9, -3.6, -1.4], "r²SCAN+rVV10": [-6.9, -3.7, -1.4], "optB88-vdW": [-8.6, -5.1, -2.6], "RPBE": [-12.6, -8.4, -5.4], "range": [5.7, 4.8, 4.0], "range_without_RPBE": [1.7, 1.5, 1.2]}}, "from_the_gas": {"about": "Of an ideal gas that is trapped at every collision, and then either leaves or takes this step, on 15 sites a nm². It assumes a free way to where the path begins, which may be a ready hole in the layer, so the real chance may be orders of magnitude lower.", "collisions_per_site_and_s_at_10_Pa": [9400.0, 8500.0, 7900.0], "log10_chance_per_collision_if_the_way_in_is_free": {"rev-vdW-DF2": [-11.3, -10.1, -9.3], "r²SCAN+rVV10": [-10.0, -9.0, -8.3], "optB88-vdW": [-11.8, -10.6, -9.6], "RPBE": [-28.5, -24.3, -21.3], "range": [18.5, 15.3, 13.0], "range_without_RPBE": [1.8, 1.6, 1.3]}}}, "in_rev-vdW-DF2": {"apart": {"SiH(CH3)3*": "H to 1 Mo", "CH3*": "C to 3 Mo"}, "along_the_path": {"before": {"eV_against_the_top_on_the_structures_mesh": -1.77, "parting_C1–Si5_Å": 1.86, "bonded": "H to 1 Mo"}, "top": {"eV_against_the_top_on_the_structures_mesh": 0.0, "parting_C1–Si5_Å": 2.43, "bonded": "C to 1 Mo; Si to 1 Mo; H to 2 Mo"}, "after": {"eV_against_the_top_on_the_structures_mesh": -0.85, "parting_C1–Si5_Å": 3.13, "bonded": "C to 2 Mo; Si to 2 Mo; H to 3 Mo"}}, "at_the_top": {"bonds_to_the_slab_Å": {"C1–Mo(s)": [2.36], "Si5–Mo(s)": [2.5], "H6–Mo(s)": [1.8, 2.11]}, "own_bonds_Å": {"Si5–H6": 1.9, "Si5–C7": 1.88, "Si5–C11": 1.88}, "bader_charge_e": -0.09, "bader_charges_e": {"C1": -0.41, "Si5": 1.85, "C7": -0.76, "C11": -0.72}, "work_function_eV": {"the_layer_alone": 5.94, "with_it": 4.87}, "wavenumbers_cm-1": "103i 79 103 148 161 182 193 206 228 252 285 298 345 379 599 644 662 670 714 748 772 823 851 1175 1224 1239 1313 1385 1393 1398 1414 1468 1567 2695 2929 2933 2952 3005 3008 3018 3053 3061", "to_the_nearest_spectators_Å": ["H3–O(l) 2.13", "H6–O(l) 2.29", "H10–O(l) 2.34"], "structure_Å": "C1 0.00 0.00 2.32; H2 -0.30 0.88 2.91; H3 -0.70 -0.81 2.55; H4 0.92 -0.48 2.77; Si5 2.30 0.79 2.35; H6 3.22 1.96 1.16; C7 3.36 -0.41 3.33; H8 3.14 -0.27 4.40; H9 4.42 -0.15 3.15; H10 3.23 -1.46 3.06; C11 1.93 2.20 3.53; H12 1.54 1.81 4.48; H13 1.24 2.95 3.13; H14 2.90 2.69 3.74; Mo(s) -0.69 0.92 0.25; Mo(s) 2.09 1.32 -0.09; Mo(s) 4.78 1.40 -0.14; O(l) -1.13 -2.32 1.10; O(l) 5.23 3.04 1.05; O(l) 4.28 -2.15 1.08"}}, "notes": ["Past the top further bonds part, to give Si(CH3)2* + CH3* + H*, so the path doesn't end at the equation's products."], "run_times": ["a search for a fragment's layers with the learned potential PET-MAD (89 atoms): 1,288 s on 16 vCPUs (AMD EPYC).", "anneals by molecular dynamics, and relaxations with a learned potential, and not DFT (76 atoms): 125 s on one shared H100.", "relaxations with a learned potential, and not DFT (76 atoms): 2 s on one shared H100.", "rev-vdW-DF2 relaxation of a slab in our DFT code, 5 runs (76 atoms): 40 to 165 s each on 16 vCPUs (AMD EPYC, Intel Xeon).", "rev-vdW-DF2 single point on a slab in our DFT code, with a search for lower electronic states, 4 runs (76 to 90 atoms): 20 to 379 s each on 16 vCPUs (AMD EPYC).", "a search for a fragment's poses with the learned potential PET-MAD (78 atoms): 502 s on 16 vCPUs (Intel Xeon).", "a search for a step's saddles with the learned potential PET-MAD, 2 runs (78 to 90 atoms): 1,346 to 1,698 s each on 16 vCPUs (AMD EPYC, Intel Xeon).", "a search for a fragment's poses among spectators with the learned potential PET-MAD (90 atoms): 289 s on 16 vCPUs (AMD EPYC).", "rev-vdW-DF2 search for a saddle and its ends in our DFT code, with the learned potential PET-MAD choosing the steps (90 atoms): 4,673 s on 16 vCPUs (AMD EPYC).", "r²SCAN+rVV10 single point on a slab in our DFT code, with a search for lower electronic states, 2 runs (76 to 90 atoms): 150 to 213 s each on 16 vCPUs (AMD EPYC).", "optB88-vdW single point on a slab in our DFT code, with a search for lower electronic states, 2 runs (76 to 90 atoms): 68 to 235 s each on 16 vCPUs (AMD EPYC, Intel Xeon).", "RPBE single point on a slab in our DFT code, with a search for lower electronic states, 2 runs (76 to 90 atoms): 35 to 48 s each on 16 vCPUs (AMD EPYC).", "rev-vdW-DF2 force constants of an adsorbate by finite differences in our DFT code, 3 runs (90 atoms): 359 to 1,365 s each on 16 vCPUs (AMD EPYC, Intel Xeon)."]}